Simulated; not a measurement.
{"material": "amorphous Er₀.₆Si₀.₄O₁.₇ on Si", "family": "amorphous insulators on silicon, germanium and other cubic channels", "design": {"channel": "Si", "host": "Er", "guest": "Si", "share": 0.4, "nitrogen": 0}, "what": "one cell of amorphous Er₀.₆Si₀.₄O₁.₇", "formula": "Er24O68Si16", "method": "Quenched from the melt with the learned potential PET-MAD, which also gave the vibrations, and relaxed with its cell in r²SCAN (our DFT code). The gap with vibrations is from one snapshot, so its difference from the gap at rest is noisy. A gap is at Γ. It passes over one filled level for every 20 anions, and up to as many empty ones that are spread over fewer than ten atoms. The optical permittivity is from r²SCAN in VASP.", "check_against_measurements": {"summary": "This method failed its check, against internal photoemission from one group on 12 channels and photoemission from seven groups on silicon. Between channels, a change in the insulator's conduction edge over the channel's valence edge was 0.68 eV off (root mean square), where 0.5 was allowed and predicting no change gives 0.70. A change of insulator was 0.69 eV off for electrons, against 0.64, and 0.87 for holes, against 0.92. Without silica, both were about twice as far off as predicting no change. Against internal photoemission, the conduction edges of insulators other than silica lay 0.5 eV too low on silicon, on average, and 0.5 eV too high on germanium. Barriers for holes were 0.7 eV too high on average, and Al₂O₃'s and HfO₂'s on silicon 0.9 to 2.3 eV too high. Nine of the alloy channels weren't compared, SiGe among them. The channel's gap, which the barrier for electrons subtracts, is unchecked, as are the density, the permittivity and the bonds.", "properties": {}}, "known_limit": "Where our DFT code holds a lanthanide's 4f shell in the core, it uses pslibrary's PAW files with an added f projector. That projector was set by agreement with VASP, so a repeat in VASP isn't wholly independent.", "caveats": ["The learned potential treated Er as Y. DFT has Er with its 4f shell in the core, so the edges leave out any 4f levels.", "By our own rule, a cell is partly crystallised if its cations' strongest Bragg peak is over half a perfect crystal's. Glassy ones have 0.15 to 0.4 of it, and some lie between.", "The hybrid's gaps of these glasses can miss those of real films by about 2 eV either way. Silica's is 9.9 eV against a measured 8.9 (Afanas'ev and Stesmans, 2000)."], "quench_ps": 13.8, "partly_crystallised": false, "density_g_cm3": 5.97, "optical_permittivity_zz": 2.972, "gap_ev": {"r2scan": 4.627, "hse06": 5.692, "dielectric_dependent_pbe0": 7.25, "dielectric_dependent_pbe0_with_vibrations": 7.009}, "cations": {"Er": {"anions_around": 6.25, "median_bond_angstrom": 2.266}, "Si": {"anions_around": 4.0, "median_bond_angstrom": 1.622}}, "largest_force_left_ev_angstrom": 0.046, "structure_from_learned_potential": {"lattice_angstrom": [[11.646, 0.0, 0.0], [0.0, 11.646, 0.0], [0.0, 0.0, 11.646]], "sites_fractional": [["O", 0.6955, 0.2642, 0.0591], ["O", 0.8745, 0.6448, 0.45], ["O", 0.987, 0.5169, 0.8956], ["O", 0.0732, 0.0087, 0.7643], ["O", 0.7696, 0.7904, 0.8982], ["O", 0.0646, 0.847, 0.323], ["Si", 0.7703, 0.748, 0.7656], ["Si", 0.2662, 0.7498, 0.053], ["Er", 0.6533, 0.1143, 0.4869], ["O", 0.7834, 0.0315, 0.0786], ["Er", 0.8273, 0.1724, 0.9537], ["O", 0.4003, 0.5844, 0.3661], ["O", 0.268, 0.2335, 0.3798], ["Si", 0.944, 0.3684, 0.5917], ["Si", 0.0874, 0.0034, 0.9029], ["O", 0.3427, 0.529, 0.8563], ["Er", 0.6543, 0.9085, 0.9911], ["Si", 0.3896, 0.4789, 0.7332], ["O", 0.6898, 0.6398, 0.7362], ["O", 0.2849, 0.4015, 0.6813], ["Er", 0.2952, 0.7057, 0.7812], ["Er", 0.0818, 0.1921, 0.3642], ["Er", 0.5064, 0.6395, 0.2112], ["O", 0.2294, 0.3726, 0.1583], ["O", 0.2322, 0.0157, 0.9265], ["O", 0.9677, 0.8449, 0.5275], ["Er", 0.9846, 0.1223, 0.6254], ["O", 0.1656, 0.1504, 0.5839], ["O", 0.3242, 0.6322, 0.105], ["O", 0.0167, 0.1143, 0.9526], ["Er", 0.0143, 0.7057, 0.8801], ["O", 0.7305, 0.0364, 0.8454], ["O", 0.3665, 0.8447, 0.0192], ["O", 0.436, 0.37, 0.4778], ["Si", 0.5692, 0.3638, 0.511], ["O", 0.3619, 0.8881, 0.7994], ["Er", 0.5287, 0.1776, 0.7875], ["O", 0.0315, 0.8925, 0.9649], ["O", 0.6474, 0.6766, 0.0875], ["Er", 0.3489, 0.4268, 0.0143], ["O", 0.8025, 0.0667, 0.6226], ["O", 0.848, 0.5596, 0.0561], ["O", 0.4035, 0.7833, 0.2615], ["Si", 0.9504, 0.4711, 0.0205], ["Er", 0.4813, 0.9257, 0.3354], ["Er", 0.3499, 0.4139, 0.3115], ["Er", 0.4939, 0.655, 0.5043], ["O", 0.1735, 0.8009, 0.1421], ["O", 0.1967, 0.7203, 0.9372], ["O", 0.646, 0.9353, 0.4389], ["Si", 0.0515, 0.9149, 0.4425], ["O", 0.0358, 0.3347, 0.2473], ["Er", 0.1179, 0.4311, 0.7787], ["Si", 0.629, 0.3395, 0.9617], ["O", 0.7009, 0.49, 0.211], ["O", 0.6183, 0.9316, 0.182], ["O", 0.6079, 0.4961, 0.543], ["O", 0.3682, 0.145, 0.7158], ["O", 0.4849, 0.0184, 0.9351], ["O", 0.5993, 0.268, 0.607], ["O", 0.0534, 0.5101, 0.1092], ["O", 0.3458, 0.0371, 0.2708], ["Er", 0.7904, 0.8172, 0.4251], ["Er", 0.7512, 0.5221, 0.407], ["O", 0.2119, 0.8182, 0.6603], ["O", 0.6413, 0.6796, 0.3836], ["O", 0.1931, 0.3419, 0.9328], ["O", 0.1855, 0.7011, 0.4766], ["O", 0.9321, 0.3328, 0.0196], ["Si", 0.7161, 0.998, 0.7087], ["O", 0.4037, 0.5988, 0.6607], ["Er", 0.2352, 0.7025, 0.2938], ["Si", 0.2504, 0.8109, 0.5288], ["O", 0.4704, 0.4525, 0.1706], ["O", 0.1227, 0.6246, 0.7465], ["Si", 0.7339, 0.0074, 0.2126], ["O", 0.4581, 0.119, 0.4451], ["O", 0.8183, 0.4277, 0.5837], ["O", 0.7301, 0.8597, 0.6865], ["O", 0.5917, 0.0434, 0.6694], ["Si", 0.1163, 0.4411, 0.213], ["O", 0.9989, 0.0432, 0.4398], ["O", 0.4445, 0.2452, 0.2535], ["Er", 0.3204, 0.2506, 0.5742], ["O", 0.1723, 0.5204, 0.3089], ["Si", 0.712, 0.5552, 0.085], ["O", 0.386, 0.819, 0.5024], ["O", 0.8362, 0.9245, 0.2658], ["O", 0.9584, 0.269, 0.4943], ["O", 0.4953, 0.3055, 0.9577], ["O", 0.6531, 0.3324, 0.4028], ["Er", 0.2472, 0.0073, 0.6876], ["Er", 0.1026, 0.2429, 0.0649], ["Si", 0.3645, 0.9485, 0.9238], ["Er", 0.6139, 0.3056, 0.2219], ["O", 0.6996, 0.1237, 0.2832], ["Er", 0.0182, 0.659, 0.5784], ["O", 0.0415, 0.4668, 0.5921], ["O", 0.5059, 0.4082, 0.7473], ["O", 0.9678, 0.2976, 0.7142], ["O", 0.6964, 0.2956, 0.8455], ["O", 0.6549, 0.4759, 0.9792], ["Si", 0.3778, 0.1533, 0.3327], ["Er", 0.0195, 0.931, 0.165], ["O", 0.0774, 0.1005, 0.1952], ["Er", 0.6872, 0.4578, 0.7198], ["O", 0.9032, 0.7164, 0.7297], ["O", 0.1885, 0.9317, 0.4857]]}, "structure_after_r2scan": {"lattice_angstrom": [[11.117, 0.227, -0.021], [0.227, 11.47, 0.066], [-0.021, 0.066, 12.115]], "sites_fractional": [["O", 0.6859, 0.2717, 0.0582], ["O", 0.8806, 0.6425, 0.4436], ["O", 0.9804, 0.5257, 0.8871], ["O", 0.0753, 0.0089, 0.773], ["O", 0.7897, 0.7798, 0.9035], ["O", 0.0683, 0.851, 0.319], ["Si", 0.7649, 0.749, 0.7734], ["Si", 0.2457, 0.7274, 0.055], ["Er", 0.6563, 0.1043, 0.4906], ["O", 0.7766, 0.0256, 0.0754], ["Er", 0.8169, 0.173, 0.9565], ["O", 0.3852, 0.5725, 0.3553], ["O", 0.2594, 0.2274, 0.3849], ["Si", 0.9628, 0.3758, 0.5857], ["Si", 0.0839, 0.0063, 0.9061], ["O", 0.3354, 0.5204, 0.8464], ["Er", 0.6534, 0.8781, 0.0178], ["Si", 0.3883, 0.4754, 0.727], ["O", 0.6858, 0.6373, 0.7518], ["O", 0.2843, 0.3953, 0.6779], ["Er", 0.2943, 0.7055, 0.781], ["Er", 0.0721, 0.193, 0.3431], ["Er", 0.4922, 0.624, 0.2104], ["O", 0.226, 0.3586, 0.1587], ["O", 0.2349, 0.0223, 0.9318], ["O", 0.9644, 0.8478, 0.5116], ["Er", 0.9977, 0.1236, 0.6198], ["O", 0.1851, 0.1254, 0.6035], ["O", 0.327, 0.6124, 0.0941], ["O", 0.0096, 0.12, 0.9522], ["Er", 0.0027, 0.7165, 0.8743], ["O", 0.7261, 0.0739, 0.8304], ["O", 0.332, 0.8392, 0.0468], ["O", 0.4333, 0.3738, 0.4797], ["Si", 0.5752, 0.3679, 0.5049], ["O", 0.3679, 0.8714, 0.8329], ["Er", 0.5532, 0.2096, 0.7672], ["O", 0.0326, 0.8941, 0.9685], ["O", 0.6382, 0.6936, 0.0925], ["Er", 0.3395, 0.429, 0.0123], ["O", 0.8132, 0.0554, 0.6212], ["O", 0.8434, 0.5653, 0.0509], ["O", 0.3861, 0.7717, 0.2598], ["Si", 0.9488, 0.475, 0.0075], ["Er", 0.4892, 0.8972, 0.3359], ["Er", 0.3427, 0.3998, 0.3092], ["Er", 0.4723, 0.6366, 0.4934], ["O", 0.1406, 0.7584, 0.1428], ["O", 0.1903, 0.706, 0.9345], ["O", 0.656, 0.9319, 0.4354], ["Si", 0.0524, 0.9213, 0.4335], ["O", 0.015, 0.3386, 0.2354], ["Er", 0.1227, 0.4392, 0.7791], ["Si", 0.6226, 0.3555, 0.9632], ["O", 0.6964, 0.5036, 0.2116], ["O", 0.6213, 0.9235, 0.1938], ["O", 0.6116, 0.5013, 0.5393], ["O", 0.382, 0.1626, 0.7264], ["O", 0.4929, 0.9817, 0.9756], ["O", 0.6216, 0.2746, 0.5984], ["O", 0.0583, 0.5057, 0.0922], ["O", 0.3565, 0.026, 0.2924], ["Er", 0.8006, 0.8138, 0.4034], ["Er", 0.7498, 0.5269, 0.4024], ["O", 0.2499, 0.8418, 0.6576], ["O", 0.6264, 0.6801, 0.3785], ["O", 0.1872, 0.3454, 0.9335], ["O", 0.1967, 0.7077, 0.4895], ["O", 0.9267, 0.3366, 0.0087], ["Si", 0.7162, 0.0081, 0.7105], ["O", 0.3986, 0.5983, 0.658], ["Er", 0.2172, 0.6991, 0.305], ["Si", 0.2645, 0.8245, 0.5281], ["O", 0.4658, 0.4354, 0.1755], ["O", 0.1207, 0.6404, 0.7415], ["Si", 0.7354, 0.0086, 0.2077], ["O", 0.4575, 0.1244, 0.4655], ["O", 0.8286, 0.4353, 0.5741], ["O", 0.7074, 0.8681, 0.7175], ["O", 0.5904, 0.0573, 0.6584], ["Si", 0.1068, 0.438, 0.203], ["O", 0.9953, 0.0532, 0.4348], ["O", 0.4528, 0.2348, 0.2727], ["Er", 0.3221, 0.242, 0.5752], ["O", 0.1584, 0.5168, 0.298], ["Si", 0.7057, 0.5654, 0.0886], ["O", 0.4042, 0.818, 0.4911], ["O", 0.8468, 0.9218, 0.2555], ["O", 0.9873, 0.2766, 0.4926], ["O", 0.4875, 0.317, 0.9421], ["O", 0.6577, 0.3436, 0.3957], ["Er", 0.2703, 0.016, 0.7293], ["Er", 0.0978, 0.2433, 0.0583], ["Si", 0.3629, 0.9321, 0.9521], ["Er", 0.6177, 0.305, 0.2235], ["O", 0.7068, 0.1262, 0.2769], ["Er", 0.0187, 0.6668, 0.5801], ["O", 0.0564, 0.4784, 0.595], ["O", 0.516, 0.4071, 0.7351], ["O", 0.9839, 0.3015, 0.7034], ["O", 0.7061, 0.3242, 0.8539], ["O", 0.6308, 0.4919, 0.9963], ["Si", 0.382, 0.1449, 0.3497], ["Er", 0.0209, 0.9252, 0.1596], ["O", 0.0748, 0.0982, 0.1855], ["Er", 0.6999, 0.4618, 0.7082], ["O", 0.8985, 0.7243, 0.7202], ["O", 0.1923, 0.9348, 0.4715]]}, "run_times": ["r²SCAN and HSE06 on the channel's crystal in our DFT code (8 atoms): 26 s on 16 vCPUs (Intel Xeon).", "melt, quench and vibrations of the glass with PET-MAD, 6 runs (108 atoms): 852 to 1,133 s each on 4 vCPUs (Intel Xeon).", "r²SCAN relaxation of the glass in our DFT code, 6 runs (108 atoms): 168 to 344 s each on 16 vCPUs (AMD EPYC).", "levels of the glass in our DFT code, once with HSE06 and twice with dielectric-dependent PBE0, 6 runs (108 atoms): 267 to 700 s each on 16 vCPUs (AMD EPYC, Intel Xeon).", "melt and quench of the insulator on the channel with PET-MAD, 10 runs (220 atoms): 887 to 1,510 s each on 16 vCPUs (AMD EPYC, Intel Xeon).", "r²SCAN relaxation of the stack in our DFT code, 10 runs (220 atoms): 114 to 367 s each on 16 vCPUs (AMD EPYC, Intel Xeon)."]}